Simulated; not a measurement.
{"formula": "C8H12N2O3", "space_group": "P2_1", "property": "electric field gradients and quadrupole couplings", "method": {"name": "r²SCAN+rVV10", "program": "dft", "known_error": "In our tests on 74 crystals, 83 quadrupole couplings of various elements lay typically 10% from the measured ones, and within 25% four times in five, though small ones can be far off."}, "notes": ["The gradients are for atoms at rest. Vzz is the tensor's principal value of largest size. A coupling is the size of eQVzz/h, for the isotope's tabulated quadrupole moment Q (Stone, IAEA, INDC(NDS)-0833, 2021). A site's number counts its element's sites in the structure's order.", "Our tests had no ²H, and no ¹⁴N in a molecule. Where water or a CH₃, NH₃ or NH₄ group turns, a measured coupling is an average, and can be far smaller.", "The remaining notes are on the crystal's structure and ground state.", "In a crystal of molecules, the gap in r²SCAN+rVV10 was typically 35 to 45% narrower than by G₀W₀ in our tests."], "caution": "Some of these results are doubtful; see the notes after them.", "structure": {"cell": {"a": 5.102, "b": 9.694, "c": 8.472, "beta": 106.63}, "sites": [["C", "2a", 0.0081, 0, 0.4529], ["C", "2a", 0.0689, 0.0732, 0.3069], ["C", "2a", 0.1112, 0.825, 0.2797], ["C", "2a", 0.1514, 0.8607, 0.4604], ["C", "2a", 0.2008, 0.9824, 0.0708], ["C", "2a", 0.2674, 0.8529, 0.9883], ["C", "2a", 0.322, 0.7271, 0.2491], ["C", "2a", 0.4562, 0.8849, 0.8842], ["H", "2a", 0.0894, 0.2765, 0.7731], ["H", "2a", 0.0624, 0.7846, 0.524], ["H", "2a", 0.1067, 0.6349, 0.7599], ["H", "2a", 0.0913, 0.0587, 0.5663], ["H", "2a", 0.0703, 0.8139, 0.9098], ["H", "2a", 0.2506, 0.1388, 0.3446], ["H", "2a", 0.3343, 0.5412, 0.501], ["H", "2a", 0.3696, 0.8707, 0.5222], ["H", "2a", 0.3632, 0.9595, 0.789], ["H", "2a", 0.3522, 0.4288, 0.0393], ["H", "2a", 0.4777, 0.18, 0.9197], ["H", "2a", 0.5037, 0.7911, 0.8269], ["O", "2a", 0.2161, 0.0993, 0.015], ["O", "2a", 0.2777, 0.4804, 0.5775], ["O", "2a", 0.4198, 0.6329, 0.3468], ["N", "2a", 0.1168, 0.9606, 0.2037], ["N", "2a", 0.391, 0.748, 0.1106]], "relaxed_in": "r²SCAN+rVV10", "starting_structure": "a measured one from the Crystallography Open Database"}, "values": {"sites": {"C1": {"Vzz_1e21_V_per_m2": 3.01, "asymmetry": 0.48}, "C2": {"Vzz_1e21_V_per_m2": 3.16, "asymmetry": 0.19}, "C3": {"Vzz_1e21_V_per_m2": 2.99, "asymmetry": 0.26}, "C4": {"Vzz_1e21_V_per_m2": 1.11, "asymmetry": 0.9}, "C5": {"Vzz_1e21_V_per_m2": 3.27, "asymmetry": 0.46}, "C6": {"Vzz_1e21_V_per_m2": 2.82, "asymmetry": 0.28}, "C7": {"Vzz_1e21_V_per_m2": 3.62, "asymmetry": 0.37}, "C8": {"Vzz_1e21_V_per_m2": 1.15, "asymmetry": 0.43}, "H1": {"Vzz_1e21_V_per_m2": 2.59, "asymmetry": 0.06, "isotope": "2H", "quadrupole_coupling_size_MHz": 0.179, "highest_NQR_line_MHz": 0.137}, "H2": {"Vzz_1e21_V_per_m2": 2.87, "asymmetry": 0.03, "isotope": "2H", "quadrupole_coupling_size_MHz": 0.198, "highest_NQR_line_MHz": 0.15}, "H3": {"Vzz_1e21_V_per_m2": 2.75, "asymmetry": 0.06, "isotope": "2H", "quadrupole_coupling_size_MHz": 0.19, "highest_NQR_line_MHz": 0.146}, "H4": {"Vzz_1e21_V_per_m2": 2.66, "asymmetry": 0.04, "isotope": "2H", "quadrupole_coupling_size_MHz": 0.184, "highest_NQR_line_MHz": 0.14}, "H5": {"Vzz_1e21_V_per_m2": 2.53, "asymmetry": 0.02, "isotope": "2H", "quadrupole_coupling_size_MHz": 0.175, "highest_NQR_line_MHz": 0.132}, "H6": {"Vzz_1e21_V_per_m2": 2.68, "asymmetry": 0.05, "isotope": "2H", "quadrupole_coupling_size_MHz": 0.185, "highest_NQR_line_MHz": 0.141}, "H7": {"Vzz_1e21_V_per_m2": 3.38, "asymmetry": 0.19, "isotope": "2H", "quadrupole_coupling_size_MHz": 0.234, "highest_NQR_line_MHz": 0.186}, "H8": {"Vzz_1e21_V_per_m2": 2.72, "asymmetry": 0.01, "isotope": "2H", "quadrupole_coupling_size_MHz": 0.188, "highest_NQR_line_MHz": 0.142}, "H9": {"Vzz_1e21_V_per_m2": 2.84, "asymmetry": 0.01, "isotope": "2H", "quadrupole_coupling_size_MHz": 0.196, "highest_NQR_line_MHz": 0.148}, "H10": {"Vzz_1e21_V_per_m2": 2.79, "asymmetry": 0.03, "isotope": "2H", "quadrupole_coupling_size_MHz": 0.193, "highest_NQR_line_MHz": 0.146}, "H11": {"Vzz_1e21_V_per_m2": 2.99, "asymmetry": 0.18, "isotope": "2H", "quadrupole_coupling_size_MHz": 0.207, "highest_NQR_line_MHz": 0.164}, "H12": {"Vzz_1e21_V_per_m2": 2.78, "asymmetry": 0.05, "isotope": "2H", "quadrupole_coupling_size_MHz": 0.192, "highest_NQR_line_MHz": 0.146}, "O1": {"Vzz_1e21_V_per_m2": -14.1, "asymmetry": 0.41, "isotope": "17O", "quadrupole_coupling_size_MHz": 8.75, "highest_NQR_line_MHz": 2.54}, "O2": {"Vzz_1e21_V_per_m2": -16.2, "asymmetry": 0.97, "isotope": "17O", "quadrupole_coupling_size_MHz": 10.0, "highest_NQR_line_MHz": 2.67}, "O3": {"Vzz_1e21_V_per_m2": -13.7, "asymmetry": 0.51, "isotope": "17O", "quadrupole_coupling_size_MHz": 8.49, "highest_NQR_line_MHz": 2.43}, "N1": {"Vzz_1e21_V_per_m2": -8.47, "asymmetry": 0.17, "Vzz_axis": "at 87° to its shortest bond (to C)", "isotope": "14N", "quadrupole_coupling_size_MHz": 4.19, "highest_NQR_line_MHz": 3.32}, "N2": {"Vzz_1e21_V_per_m2": -7.6, "asymmetry": 0.29, "Vzz_axis": "at 88° to the line to its nearest atom, an H", "isotope": "14N", "quadrupole_coupling_size_MHz": 3.76, "highest_NQR_line_MHz": 3.1}}}, "ground_state": {"method": "r²SCAN+rVV10", "program": "dft", "energy_above_hull_meV_per_atom": 151, "magnetic_order": "none"}, "notes_on_the_results": {"notes": ["By Löwdin's projections, N1's p orbital along the axis of Vzz holds 1.57 electrons, and the two across it 1.18 each on average; N2's p orbital along the axis of Vzz holds 1.60 electrons, and the two across it 1.23 each on average. These counts move charge from anions to cations, so they compare only between sites with like neighbours, and to about 0.03 electron. In our tests such counts followed large changes of a gradient, but not always those of about 10%.", "Where the asymmetry is near 1, Vzz's sign and axis say little.", "The remaining notes are on the crystal's structure and ground state.", "Its volume ends 7% smaller than in the measured structure from which it began. The calculation leaves out thermal and zero-point expansion."]}, "run_times": {"this_property": ["r²SCAN+rVV10 single point with electric field gradients (50 atoms, 108 k-points): 26 s on 16 vCPUs (Intel Xeon).", "r²SCAN+rVV10 single point (50 atoms, 108 k-points): 48 s on 16 vCPUs (Intel Xeon).", "Together these used 20 vCPU-minutes."]}}